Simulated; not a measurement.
{"formula": "CaMgBiI", "space_group": "R-3m", "property": "relaxed structure and formation energy", "method": {"name": "r²SCAN+rVV10", "program": "dft", "known_error": "On layered crystals in our tests, it missed measured formation enthalpies by 0.08 eV per atom and volumes by 1.9% on average. Its competing phases and elements may have used any of our builds. Put on one zero, their energies agreed within 0.13 meV per atom in nine of ten, but about one magnetic run in fifty ended in another state."}, "notes": ["The values with spin–orbit coupling rest on a further run, with no atom moved. All the others leave it out. In our tests on four compounds of Pb, formation energies lay 0.12 eV per atom below measured enthalpies on average without the coupling, and 0.03 below with it.", "The hull is built from a list of measured and predicted phases of these elements, in the same method. Most of those were relaxed by a learned potential and then loosely by DFT, which in a few left the potential's cell as it was.", "Without spin–orbit coupling, which lowers free atoms of Tl, Pb, Bi and Po, the cohesive energy is too high.", "Our list of phases has no other structure of this formula, so none was compared.", "Without spin–orbit coupling, the gap in r²SCAN+rVV10 of a compound of Pb, Bi or Po can be far wider than the real one, as it is in PbTe and Bi₂Te₃.", "With spin–orbit coupling a gap in r²SCAN+rVV10 is usually too narrow, so it needn't be nearer the real one than the gap without."], "structure": {"cell": {"a": 4.671, "c": 43.374}, "sites": [["Ca", "6c", 0, 0, 0.0895], ["Mg", "6c", 0, 0, 0.3109], ["Bi", "6c", 0, 0, 0.3793], ["I", "6c", 0, 0, 0.2056]], "relaxed_in": "r²SCAN+rVV10", "before_relaxation": {"source": "a calculated one from the Alexandria database", "space_group": "R-3m", "cell": {"a": 4.736, "c": 45.893}, "sites": [["Ca", "6c", 0, 0, 0.0856], ["Mg", "6c", 0, 0, 0.3119], ["Bi", "6c", 0, 0, 0.3775], ["I", "6c", 0, 0, 0.2116]]}}, "values": {"formation_energy_eV_per_atom": -1.117, "energy_above_hull_meV_per_atom": 13, "cohesive_energy_eV_per_atom": 3.12, "band_gap_eV": 1.69, "gap_is_direct": false, "least_direct_gap_eV": 2.06, "density_g_per_cm3": 4.87, "volume_Å3_per_atom": 34.15, "magnetic_order": "none", "formation_energy_with_spin_orbit_eV_per_atom": -1.092, "band_gap_with_spin_orbit_eV": 1.13, "least_direct_gap_with_spin_orbit_eV": 1.52, "dimensions_of_bonding": 2, "is_polar": false, "nearest_neighbours_Å": {"Mg–Bi": 2.88, "Ca–I": 3.17}, "neighbours": {"Ca": "3 I at 3.17 Å and 3 Bi at 3.29 Å", "Mg": "4 Bi (3 at 2.88 and 1 at 2.97 Å) and 3 Mg at 3.33 Å", "Bi": "4 Mg (3 at 2.88 and 1 at 2.97 Å) and 3 Ca at 3.29 Å", "I": "3 Ca at 3.17 Å [ICa₃ trigonal pyramid]"}, "shortest_distances_of_other_pairs_Å": {"Ca–Mg": 3.96}, "lowest_mixture_of_other_formulas": [{"formula": "CaMg2Bi2", "space_group": "P-3m1", "share_of_atoms": 0.625, "formation_energy_eV_per_atom": -0.698, "structure_is_from": "the Materials Project"}, {"formula": "CaI2", "space_group": "P-3m1", "share_of_atoms": 0.375, "formation_energy_eV_per_atom": -1.849, "structure_is_from": "the Materials Project"}], "energy_above_that_mixture_meV_per_atom": 13}, "notes_on_the_results": {"notes": ["DFT reaches this structure both by itself and after a learned potential has taken the relaxation's first steps. No distortion of lower symmetry was looked for, except any that an order of spins or orbitals brings, so the crystal may be unstable against one.", "Through its 3 I, Ca shares corners with 6 Ca (Ca–I–Ca 95°). That count leaves out Mg and Bi.", "The strongest bonds, judged by their lengths, form layers, and the shortest contact between those is I–I at 4.32 Å.", "The formation energy is relative to fcc Ca, hcp Mg, rhombohedral Bi and solid I₂.", "No moments survive from a start with parallel spins.", "The band gap is indirect, from Γ to the zone-boundary point k = (0, 0.5, 1). The least direct gap lies at a point near k = (0, 0, 0.61). Here k is in the reciprocal axes of the conventional cell."]}, "run_times": {"relaxation_and_ground_state": ["The learned potential PET-MAD, first guess at the structure, which DFT may not use (8 atoms): 11 s on 4 vCPUs (AMD EPYC).", "r²SCAN+rVV10 single point, 3 runs (8 atoms): from 3 s (25 k-points) to 10 s (49 k-points, spin-polarised) on 4 vCPUs (AMD EPYC), summing to 23 s.", "r²SCAN+rVV10 relaxation, 2 runs (8 atoms, 6 steps): 8 s (25 k-points) and 9 s (49 k-points) on 4 vCPUs (AMD EPYC).", "r²SCAN+rVV10 relaxation (8 atoms, 128 k-points, 3 steps): 9 s on 16 vCPUs (Intel Xeon).", "r²SCAN+rVV10 single point with band energies, 3 runs (8 atoms, 49 k-points): from 5 s (bands at 12 k-points) to 7 s (bands at 14 k-points) on 4 vCPUs (AMD EPYC), summing to 19 s.", "r²SCAN+rVV10+SOC single point with band energies, 2 runs (8 atoms, 25 k-points): 11 s (with a search for the band edges over many further k-points) and 18 s (bands at 9 k-points) on 16 vCPUs (Intel Xeon).", "Together these used 15 vCPU-minutes."]}}